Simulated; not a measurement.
{"formula": "Ca2AlTiSi2O9F", "space_group": "P1", "property": "relaxed structure and formation energy", "method": {"name": "r²SCAN", "program": "dft", "known_error": "On oxides and halides in our tests, it missed measured formation enthalpies by 0.07 eV per atom and volumes by 1% on average. Its competing phases and elements may have used one too. Put on one zero, their energies agreed within 0.13 meV per atom in nine of ten, but about one magnetic run in fifty ended in another state."}, "notes": ["A learned potential took the relaxation's first steps, and DFT finished it. No distortion of lower symmetry was looked for, except any that an order of spins or orbitals brings, so the crystal may be unstable against one.", "The hull is built from a list of measured and predicted phases of these elements, in the same method. Most of those were relaxed by a learned potential and then loosely by DFT, which in a few left the potential's cell as it was.", "In our tests the cohesive energies of 22 transition metals missed by 0.4 eV per atom on average, and a compound carries its elements' errors in proportion.", "A label such as Ca1 counts that element's sites, in the structure's order.", "The relaxed crystal is itself among the listed phases, one from the Materials Project.", "In a wide-gap oxide of Ti, V, Nb, Ta, Mo or W, the gap in r²SCAN is typically 0 to 15% below the measured edge of absorption, by our tests."], "caution": "Some of these results are doubtful; see the notes after them.", "values": {"formation_energy_eV_per_atom": -3.381, "energy_above_hull_meV_per_atom": 0, "cohesive_energy_eV_per_atom": 6.4, "band_gap_eV": 3.87, "gap_is_direct": false, "least_direct_gap_eV": 3.91, "density_g_per_cm3": 3.47, "volume_Å3_per_atom": 11.21, "magnetic_order": "none", "dimensions_of_bonding": 3, "is_polar": true, "nearest_neighbours_Å": {"Si–O": 1.63, "Ti–O": 1.73, "Al–O": 1.81, "Al–F": 1.83, "Ca–O": 2.26, "Ca–F": 2.27}, "neighbours": {"Ca1": "8 O (7 at 2.26 to 2.70 and 1 at 3.13 Å) and 1 Si at 3.01 Å [1 more O at 3.41 Å]", "Ca2": "1 F at 2.27 Å, 7 O (6 at 2.37 to 2.68 and 1 at 3.14 Å) and 1 Si at 3.01 Å [1 more O at 3.31 Å]", "Al": "5 O at 1.81 to 1.95 Å and 1 F at 1.83 Å [AlO₅F octahedron, angles 86 to 94°]", "Ti": "5 O (1 at 1.73 and 4 at 1.96 to 2.00 Å) and 1 F at 2.09 Å [TiO₅F octahedron, uneven bonds, angles 84 to 96°]", "Si1 and Si2": "4 O at 1.63 to 1.65 Å [SiO₄ tetrahedron, angles 103 to 114°]", "O1 and O2": "1 Si at 1.63 Å, 1 Al at 1.90 to 1.91 Å (Si–O–Al 141 to 144°) and 2 Ca (1 at 2.36 to 2.37 and 1 at 3.13 to 3.14 Å)", "O3 and O9": "1 Si at 1.64 to 1.65 Å, 1 Ti at 1.99 to 2.00 Å (Si–O–Ti 125 to 130°) and 2 Ca at 2.41 to 2.70 Å", "O4 and O8": "1 Si at 1.64 to 1.65 Å, 1 Ti at 1.96 Å (Si–O–Ti 138 to 150°) and 1 Ca at 2.37 to 2.38 Å", "O5 and O7": "1 Si at 1.63 to 1.64 Å, 1 Al at 1.93 to 1.95 Å (Si–O–Al 127 to 128°) and 2 Ca at 2.37 to 2.55 Å", "O6": "1 Ti at 1.73 Å, 1 Al at 1.81 Å (Ti–O–Al 142°) and 1 Ca at 2.26 Å", "F": "1 Al at 1.83 Å, 1 Ti at 2.09 Å and 1 Ca at 2.27 Å"}, "shortest_distances_of_other_pairs_Å": {"Al–Si": 3.2, "Ti–Si": 3.24, "Ca–Ti": 3.28, "Ca–Al": 3.29, "Al–Ti": 3.35, "Si–Si": 3.77, "Ca–Ca": 3.81}, "lowest_mixture_of_other_formulas": [{"formula": "CaTiSiO5", "space_group": "P2_1/c", "share_of_atoms": 0.5, "formation_energy_eV_per_atom": -3.323, "structure_is_from": "the Materials Project"}, {"formula": "CaAlSiO4F", "space_group": "C2/c", "share_of_atoms": 0.5, "formation_energy_eV_per_atom": -3.435, "structure_is_from": "the Materials Project"}], "energy_above_that_mixture_meV_per_atom": -2}, "structure": {"cell": {"a": 5.358, "b": 5.423, "c": 7.043, "alpha": 104.78, "beta": 104.12, "gamma": 105.8}, "sites": [["Ca", "1a", 0, 0, 0], ["Ca", "1a", 0.3387, 0.6746, 0.5297], ["Al", "1a", 0.6697, 0.3357, 0.7703], ["Ti", "1a", 0.6754, 0.3291, 0.2452], ["Si", "1a", 0.3473, 0.6474, 0.0104], ["Si", "1a", 0.9886, 0.0255, 0.5226], ["O", "1a", 0.0405, 0.5762, 0.8498], ["O", "1a", 0.2966, 0.0979, 0.6802], ["O", "1a", 0.3574, 0.4466, 0.1506], ["O", "1a", 0.4187, 0.9559, 0.1724], ["O", "1a", 0.5619, 0.6423, 0.8804], ["O", "1a", 0.7423, 0.2687, 0.0132], ["O", "1a", 0.772, 0.0322, 0.6495], ["O", "1a", 0.9148, 0.7136, 0.3686], ["O", "1a", 0.983, 0.2259, 0.3832], ["F", "1a", 0.5948, 0.4032, 0.5255]], "relaxed_in": "r²SCAN", "before_relaxation": {"source": "a calculated one from the Materials Project", "space_group": "P1", "cell": {"a": 5.425, "b": 5.47, "c": 7.149, "alpha": 104.89, "beta": 104.39, "gamma": 105.62}, "sites": [["Ca", "1a", 0, 0, 0], ["Ca", "1a", 0.3423, 0.6786, 0.5113], ["Al", "1a", 0.6723, 0.3374, 0.7598], ["Ti", "1a", 0.6774, 0.3319, 0.2338], ["Si", "1a", 0.3497, 0.6487, 0.0003], ["Si", "1a", 0.9913, 0.0293, 0.5125], ["O", "1a", 0.0409, 0.58, 0.8459], ["O", "1a", 0.3013, 0.0979, 0.6636], ["O", "1a", 0.3592, 0.4484, 0.1409], ["O", "1a", 0.4243, 0.9586, 0.1633], ["O", "1a", 0.5616, 0.6426, 0.8703], ["O", "1a", 0.7408, 0.2675, 0.0021], ["O", "1a", 0.7777, 0.0354, 0.6402], ["O", "1a", 0.915, 0.7179, 0.3543], ["O", "1a", 0.9851, 0.2312, 0.3742], ["F", "1a", 0.6013, 0.4109, 0.5173]]}}, "notes_on_the_results": {"notes": ["Through its 8 O, Ca1 shares edges with 3 Ca, 2 Al, 2 Ti and 2 Si, and corners with 1 Al and 3 Si. Through its 7 O and 1 F, Ca2 shares edges with 3 Ca, 2 Al, 2 Ti and 2 Si, and corners with 1 Al and 3 Si. Through its 5 O and 1 F, Al shares edges with 4 Ca, and corners with 2 Ca, 2 Ti and 4 Si. Through its 5 O and 1 F, Ti shares edges with 4 Ca, and corners with 2 Al and 4 Si. Through its 4 O, each Si shares edges with 2 Ca, and corners with 3 Ca, 2 Al and 2 Ti.", "The formation energy is relative to fcc Ca, fcc Al, ω-Ti (lower in r²SCAN than its usual form), diamond Si, O₂ molecules and F₂ molecules.", "Learned potentials relaxed some other structures of this formula and put them higher, and DFT didn't calculate them, so one may still be lower. The nearest is in space group P-1, and is estimated to lie about 5 meV per atom higher.", "No moments survive from a start with parallel spins.", "The band gap is indirect, from Γ to the zone-boundary point k = (0.5, 0, 0). The least direct gap lies at Γ. Here k is in the reciprocal axes of the conventional cell."]}, "run_times": {"relaxation_and_ground_state": ["The learned potential PET-MAD, first guess at the structure, which DFT may not use (16 atoms): 18 s on 4 vCPUs (AMD EPYC).", "r²SCAN single point, 2 runs (16 atoms): 15 s (60 k-points, spin-polarised) and 20 s (245 k-points) on 16 vCPUs (AMD EPYC).", "r²SCAN relaxation (16 atoms, 60 k-points, 7 steps): 17 s on 16 vCPUs (AMD EPYC).", "r²SCAN single point with band energies, 2 runs (16 atoms, 60 k-points): 12 s (bands at 45 k-points) and 23 s (bands at 203 k-points) on 16 vCPUs (AMD EPYC).", "Together these used 24 vCPU-minutes."]}}